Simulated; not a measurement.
{"material": "amorphous SiO₂/largely crystalline HfO₂ with an oxide layer of La, at 10.9×10¹⁴ cations/cm²", "family": "thinner and thicker dipole layers between amorphous silica and largely crystalline hafnia", "design": {"dopant": "La", "codopant": null, "share": 50, "cations": 12}, "added_cations_1e14_per_cm2": {"La": 10.88}, "method": "Learned potentials made this structure. NEP89 quenched the two films, and PET-MAD relaxed them, and then, with every mass set to 25 u, melted the middle of the stack at 5000 K, held it at 3200 K for 4.5 ps, cooled it to 1400 K in 9 ps and then to 100 K, and relaxed it. r²SCAN at 500 eV (PAW, Γ point, dipole correction) then relaxed it for up to 12 steps, towards 0.12 eV/Å. Atoms tagged 0 stayed where the potentials put them, and those tagged 2 moved as one body. The undoped stacks' and crystalline oxides' values were calculated beforehand in the DFT code, with the same PAW files. A threshold shift is the vacuum step of a blank, which is the same stack with a layer of HfO₂, less this stack's. The blank's layer has as many cations as this one. What HSE06 adds to the blank is taken from a blank with eight. No cell was tested for whether bonds still join the silica to the hafnia.", "check_against_measurements": "At this dose the method failed its check. With La, Al and Y, mean shifts from the blank were 0.37 V off, where predicting no shift gives 0.29, though the three came out in the measured order. From the stack with no layer, which wasn't the check's zero, they were 0.20 V off. The measured values were interpolated or scaled from other doses, and the other elements and quantities are unchecked at this one. Measured with La alone, in other stacks: −55 mV for each 10¹⁴/cm² (Suarez-Segovia et al., IEEE Electron Device Letters), and −0.35 V from a cap of unknown dose (Sato et al., VLSI Symposium 2008).", "limits": "There is no silicon channel, gate metal or fixed charge, and the layer was put at the interface by hand. The potentials have no explicit long-range electrostatics. PET-MAD's energies favour large dipoles more than r²SCAN's do, so it probably exaggerates differences between layers. The slab's free faces can set its gap. The melt's height is fixed by an assumed volume for each oxide, which the added thickness mostly repeats.", "note": "This is one small glass. Its step scatters from glass to glass by 0.6 to 1.2 V, depending on the layer, so only the mean of many is a prediction. A state's shares are as the DFT code divides it among the atoms, and another division would give other shares.", "zero_of_the_shifts": "The blank only adds HfO₂ to HfO₂, which should shift nothing, yet its vacuum step lies 0.41 ± 0.05 V from that of the stack with no layer, for an unknown cause. So the zero of these shifts is unsure by about that much, and those from the blank were mostly more negative than the measured ones.", "threshold_shift_of_all_cells_V": {"mean": -0.911, "standard_error": 0.063, "cells": 128, "mean_from_the_stack_with_no_layer": -0.501}, "r2SCAN": {"vacuum_step_hafnia_less_silica_eV": 0.257, "slab_gap_eV": 3.529, "highest_filled_state_shares": {"O": 0.9, "Si": 0.0, "Hf": 0.02, "La": 0.08}, "lowest_empty_state_shares": {"O": 0.61, "Si": 0.3, "Hf": 0.0, "La": 0.09}, "threshold_shift_V": -1.603, "largest_force_left_eV_per_angstrom": 0.301, "dopants": {"La": {"effective_coordination_number": 5.02, "oxygen_bond_angstrom": 2.389, "share_of_its_oxygens_on_Si": 0.4, "share_of_its_oxygens_on_Hf": 0.57}}, "Si_O_Si_bridges": 41, "oxygens_on_one_Si": 14, "O_O_bonds": 0}, "HSE06_on_that_structure": {"vacuum_step_hafnia_less_silica_eV": 0.215, "slab_gap_eV": 4.421}, "structure_from_the_learned_potentials": {"cell_angstrom": [10.5, 10.5, 31.0], "elements": "O Si Si Si O O O Si O O O O O O O Si O O Si Si O O Si O O Si O O Si O Si O Si O Si O O O Si O O O O O Si Si O O O Si O O O O Si O O Si O O O O O Si O Si O Si Si Si O O O O Hf O O O Hf Hf O Hf O Hf Hf O O Hf O O O O Hf O O O O Hf Hf O O O Hf O O Hf O O O O Hf O Hf Hf O O Hf Hf Hf O O O O O O O O O Hf O O Hf Hf Hf Hf O O O O Hf O O O O O La O La O La O La La O La La O La O O O La O O O O La O O La O O La O", "tags": "000101011001010100111011011100010111100000010000100101010111101011000101121212111112222212121112122222221121222112121211212212111121221211222111111111111111111111111111111111", "positions_angstrom": [[7.743, 0.365, 5.552], [9.655, 6.299, 8.171], [7.18, 1.645, 6.427], [9.504, 5.884, 11.233], [1.966, 5.513, 5.754], [2.372, 3.483, 9.606], [10.245, 7.582, 7.386], [2.311, 0.373, 12.302], [2.026, 1.368, 11.05], [6.762, 8.245, 5.358], [7.498, 1.3, 8.005], [8.302, 9.683, 12.434], [8.402, 5.485, 7.52], [8.238, 5.655, 18.669], [0.429, 5.288, 8.093], [9.534, 3.03, 11.555], [3.124, 0.401, 6.779], [3.268, 7.054, 7.517], [1.057, 4.675, 13.068], [5.164, 1.374, 13.477], [7.348, 10.329, 10.124], [9.973, 4.476, 5.801], [9.452, 8.49, 12.432], [9.412, 2.161, 16.932], [5.882, 6.712, 7.345], [4.722, 6.268, 11.295], [6.14, 0.768, 12.24], [3.69, 0.85, 13.086], [1.796, 0.036, 7.649], [5.55, 1.588, 6.228], [4.544, 6.226, 8.103], [0.004, 8.654, 11.273], [3.195, 3.532, 8.195], [9.435, 6.522, 9.748], [4.179, 4.309, 13.166], [3.642, 8.608, 14.94], [0.551, 5.578, 11.716], [1.057, 1.199, 8.543], [6.973, 10.341, 8.554], [4.412, 6.795, 5.218], [4.245, 4.676, 7.721], [9.366, 8.758, 5.367], [4.045, 2.17, 8.304], [8.756, 6.942, 12.212], [7.913, 9.271, 5.947], [8.308, 4.665, 6.123], [7.144, 5.593, 5.32], [2.264, 9.379, 8.694], [5.707, 0.653, 14.782], [2.872, 6.86, 5.939], [5.365, 10.351, 8.196], [4.62, 6.47, 9.674], [7.734, 9.245, 7.596], [5.985, 7.031, 11.942], [6.051, 6.814, 5.733], [10.43, 2.77, 10.268], [7.751, 3.126, 6.097], [7.604, 0.407, 11.629], [4.659, 5.43, 14.216], [6.002, 6.626, 17.35], [3.412, 6.963, 11.903], [1.903, 3.441, 7.183], [1.06, 0.303, 13.273], [0.908, 4.65, 6.66], [5.096, 2.984, 13.526], [7.613, 6.343, 17.303], [0.64, 10.018, 6.678], [0.274, 8.526, 6.186], [4.538, 0.976, 7.346], [1.387, 2.166, 9.826], [1.712, 7.989, 5.549], [8.542, 1.763, 11.826], [0.477, 5.556, 19.949], [2.04, 5.791, 23.96], [9.587, 2.403, 21.652], [10.013, 2.296, 23.754], [8.346, 2.319, 19.91], [2.041, 9.292, 23.963], [4.482, 2.249, 21.66], [9.967, 5.872, 21.691], [5.763, 5.636, 20.079], [6.935, 3.912, 20.108], [3.193, 5.518, 19.905], [3.507, 9.29, 25.36], [6.171, 0.548, 24.259], [7.286, 2.299, 23.961], [4.758, 5.797, 23.776], [6.171, 7.545, 24.259], [8.59, 0.626, 21.842], [4.802, 0.544, 25.733], [1.629, 1.856, 15.744], [7.617, 4.048, 25.777], [9.812, 9.312, 21.626], [3.346, 0.293, 21.509], [0.644, 4.056, 22.127], [7.284, 9.297, 23.964], [3.366, 4.033, 21.917], [3.506, 2.29, 25.361], [8.763, 2.296, 25.341], [10.056, 7.546, 25.708], [7.615, 0.548, 25.776], [10.012, 5.795, 23.754], [3.506, 5.791, 25.358], [4.758, 9.296, 23.777], [0.693, 7.543, 22.105], [1.718, 0.745, 20.367], [2.358, 7.54, 25.777], [1.83, 3.742, 18.219], [2.359, 4.041, 25.776], [4.802, 7.542, 25.734], [0.927, 0.541, 24.242], [8.619, 4.326, 21.369], [1.938, 4.0, 20.401], [0.927, 4.041, 24.239], [5.868, 0.556, 22.133], [2.358, 0.54, 25.782], [7.119, 0.57, 20.298], [8.763, 5.795, 25.341], [2.695, 1.951, 17.331], [1.482, 0.635, 18.377], [10.057, 4.042, 25.709], [0.85, 5.49, 14.401], [10.054, 0.545, 25.709], [4.802, 4.044, 25.735], [8.091, 7.941, 17.426], [4.759, 2.298, 23.778], [8.558, 9.525, 19.983], [8.748, 7.465, 21.547], [4.644, 9.237, 21.708], [5.865, 7.508, 22.134], [2.041, 2.289, 23.963], [4.486, 5.8, 21.611], [0.926, 7.542, 24.239], [8.762, 9.295, 25.341], [8.708, 8.515, 15.542], [7.286, 5.796, 23.962], [0.672, 9.443, 20.117], [5.894, 3.956, 22.045], [7.617, 7.545, 25.776], [6.171, 4.046, 24.26], [10.012, 9.295, 23.754], [3.479, 7.675, 21.224], [0.602, 0.632, 22.1], [6.901, 7.989, 14.624], [7.213, 0.408, 18.262], [1.906, 7.933, 10.273], [3.08, 2.313, 20.064], [9.935, 3.853, 18.134], [8.19, 5.722, 15.928], [10.276, 1.465, 14.739], [5.713, 9.447, 20.036], [6.224, 1.876, 16.88], [7.157, 7.594, 19.943], [10.48, 3.341, 12.894], [6.948, 5.906, 13.882], [1.643, 7.555, 15.346], [9.986, 8.309, 13.944], [4.358, 5.057, 17.84], [5.769, 2.202, 20.134], [4.19, 0.507, 17.38], [3.039, 7.39, 17.46], [4.822, 8.939, 16.864], [8.704, 4.448, 11.378], [8.662, 10.402, 15.689], [2.843, 9.452, 11.753], [2.57, 4.073, 12.962], [9.622, 10.442, 17.996], [0.066, 8.538, 16.586], [4.796, 4.69, 11.677], [1.871, 7.468, 19.523], [6.459, 3.821, 18.148], [4.216, 3.14, 16.72], [4.767, 8.802, 13.074], [0.436, 2.419, 20.153]]}, "structure_after_r2SCAN": {"cell_angstrom": [10.5, 10.5, 31.0], "elements": "O Si Si Si O O O Si O O O O O O O Si O O Si Si O O Si O O Si O O Si O Si O Si O Si O O O Si O O O O O Si Si O O O Si O O O O Si O O Si O O O O O Si O Si O Si Si Si O O O O Hf O O O Hf Hf O Hf O Hf Hf O O Hf O O O O Hf O O O O Hf Hf O O O Hf O O Hf O O O O Hf O Hf Hf O O Hf Hf Hf O O O O O O O O O Hf O O Hf Hf Hf Hf O O O O Hf O O O O O La O La O La O La La O La La O La O O O La O O O O La O O La O O La O", "tags": "000101011001010100111011011100010111100000010000100101010111101011000101121212111112222212121112122222221121222112121211212212111121221211222111111111111111111111111111111111", "positions_angstrom": [[7.743, 0.365, 5.552], [9.655, 6.299, 8.171], [7.18, 1.645, 6.427], [9.412, 5.938, 11.204], [1.966, 5.513, 5.754], [2.359, 3.464, 9.605], [10.245, 7.582, 7.386], [2.104, 0.416, 12.375], [1.828, 1.356, 11.074], [6.762, 8.245, 5.358], [7.498, 1.3, 8.005], [8.196, 9.785, 12.462], [8.402, 5.485, 7.52], [7.301, 6.283, 18.813], [0.429, 5.288, 8.093], [9.435, 3.093, 11.44], [3.124, 0.401, 6.779], [3.268, 7.054, 7.517], [0.917, 4.683, 13.02], [4.991, 1.397, 13.502], [7.255, 10.359, 10.139], [9.973, 4.476, 5.801], [9.304, 8.548, 12.44], [8.009, 2.476, 16.623], [5.882, 6.712, 7.345], [4.619, 6.261, 11.294], [6.066, 0.875, 12.311], [3.543, 0.936, 12.998], [1.796, 0.036, 7.649], [5.55, 1.588, 6.228], [4.544, 6.226, 8.103], [-0.165, 8.746, 11.268], [3.195, 3.532, 8.195], [9.403, 6.59, 9.721], [4.028, 4.342, 13.199], [3.426, 8.664, 14.945], [0.456, 5.61, 11.658], [1.057, 1.199, 8.543], [6.973, 10.341, 8.554], [4.412, 6.795, 5.218], [4.245, 4.676, 7.721], [9.366, 8.758, 5.367], [4.045, 2.17, 8.304], [8.653, 6.985, 12.184], [7.913, 9.271, 5.947], [8.308, 4.665, 6.123], [7.144, 5.593, 5.32], [2.264, 9.379, 8.694], [5.368, 0.646, 14.847], [2.872, 6.86, 5.939], [5.365, 10.351, 8.196], [4.629, 6.424, 9.671], [7.734, 9.245, 7.596], [5.857, 7.037, 11.955], [6.051, 6.814, 5.733], [10.34, 2.823, 10.154], [7.751, 3.126, 6.097], [7.49, 0.476, 11.631], [4.496, 5.481, 14.23], [5.232, 7.171, 17.388], [3.286, 6.949, 11.843], [1.903, 3.441, 7.183], [0.872, 0.447, 13.372], [0.908, 4.65, 6.66], [4.91, 3.017, 13.688], [6.835, 6.921, 17.401], [0.64, 10.018, 6.678], [0.274, 8.526, 6.186], [4.538, 0.976, 7.346], [1.317, 2.186, 9.818], [1.712, 7.989, 5.549], [8.435, 1.836, 11.754], [-0.774, 5.811, 19.788], [0.663, 6.024, 23.782], [8.314, 2.575, 21.489], [8.636, 2.529, 23.576], [7.029, 2.442, 19.802], [0.664, 9.524, 23.785], [3.138, 2.515, 21.458], [8.672, 6.123, 21.5], [4.496, 5.825, 19.986], [5.695, 4.093, 20.09], [1.925, 5.761, 19.646], [2.129, 9.523, 25.183], [4.794, 0.78, 24.081], [5.909, 2.531, 23.783], [3.381, 6.029, 23.599], [4.794, 7.778, 24.081], [7.238, 0.841, 21.758], [3.424, 0.777, 25.555], [0.698, 2.454, 15.63], [6.239, 4.28, 25.6], [8.508, 9.532, 21.46], [1.997, 0.584, 21.329], [-0.68, 4.28, 21.932], [5.906, 9.53, 23.786], [2.026, 4.279, 21.693], [2.129, 2.523, 25.183], [7.386, 2.528, 25.164], [8.678, 7.778, 25.53], [6.238, 0.781, 25.598], [8.634, 6.027, 23.576], [2.128, 6.023, 25.181], [3.381, 9.529, 23.6], [-0.645, 7.786, 21.934], [0.399, 0.976, 20.13], [0.981, 7.773, 25.599], [0.403, 4.043, 18.058], [0.981, 4.273, 25.599], [3.424, 7.775, 25.556], [-0.451, 0.773, 24.064], [7.325, 4.513, 21.251], [0.6, 4.27, 20.15], [-0.451, 4.273, 24.061], [4.508, 0.799, 21.942], [0.981, 0.773, 25.604], [5.768, 0.791, 20.228], [7.386, 6.027, 25.163], [1.568, 2.399, 17.346], [0.321, 0.886, 18.121], [8.679, 4.275, 25.532], [0.651, 5.544, 14.304], [8.676, 0.778, 25.531], [3.424, 4.277, 25.557], [7.378, 8.481, 17.308], [3.382, 2.53, 23.6], [7.17, 9.772, 19.891], [7.417, 7.712, 21.531], [3.209, 9.474, 21.528], [4.455, 7.756, 21.969], [0.664, 2.522, 23.785], [3.079, 6.073, 21.418], [-0.452, 7.774, 24.061], [7.385, 9.528, 25.163], [8.515, 8.374, 15.604], [5.908, 6.029, 23.784], [-0.671, 9.696, 19.874], [4.555, 4.141, 21.911], [6.239, 7.778, 25.598], [4.794, 4.279, 24.082], [8.634, 9.528, 23.576], [2.101, 7.922, 20.995], [-0.73, 0.86, 21.902], [6.863, 7.992, 14.372], [5.837, 0.635, 18.06], [1.775, 8.007, 10.355], [1.78, 2.561, 19.786], [8.576, 4.283, 17.808], [7.575, 6.09, 16.185], [9.684, 1.499, 14.588], [4.314, 9.696, 19.84], [5.122, 2.409, 16.764], [5.814, 7.829, 20.005], [10.347, 3.382, 12.786], [6.794, 5.909, 13.841], [1.371, 7.604, 15.189], [9.832, 8.385, 13.952], [3.469, 5.619, 17.785], [4.454, 2.466, 19.921], [3.089, 1.002, 17.115], [2.31, 7.761, 17.428], [4.108, 9.538, 17.08], [8.598, 4.506, 11.264], [8.732, 10.28, 15.775], [2.608, 9.454, 11.906], [2.435, 4.095, 12.941], [8.232, 10.936, 17.94], [-0.412, 7.728, 16.676], [4.704, 4.683, 11.726], [0.518, 7.696, 19.021], [5.691, 4.245, 18.075], [3.129, 3.645, 16.864], [4.649, 8.819, 13.2], [-0.883, 2.598, 19.937]]}, "run_times": ["melt and quench of 2 cells with the learned potential PET-MAD, 64 runs (174 atoms): 2,395 to 6,739 s each on 4 vCPUs (AMD EPYC, Intel Xeon).", "r²SCAN relaxation, 128 runs (174 atoms): 139 to 1,175 s each on 16 vCPUs (AMD EPYC, Intel Xeon).", "HSE06 single point, 4 runs (174 atoms): 492 to 1,382 s each on 16 vCPUs (AMD EPYC, Intel Xeon)."]}